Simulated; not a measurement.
{"formula": "LaMgMnSnO6", "space_group": "Pc", "property": "electric field gradients and quadrupole couplings", "method": {"name": "r²SCAN+U (U = 1.7 eV on Mn)", "program": "dft", "known_error": "In our tests on 74 crystals, none a known magnet or with a U, 83 quadrupole couplings lay typically 10% from the measured ones, but small ones can be far off, and in four salts with nearly degenerate d orbitals Fe's Mössbauer splittings were mostly 1.6 to 3 times too large."}, "notes": ["The gradients are for atoms at rest. Vzz is the tensor's principal value of largest size. A coupling is the size of eQVzz/h, for the isotope's tabulated quadrupole moment Q (Stone, IAEA, INDC(NDS)-0833, 2021). A site's number counts its element's sites in the structure's order.", "Spin–orbit coupling is left out, which can move the gradients at and beside Sn. In our tests it moved some heavy elements' by next to nothing, and Bi's in Bi₂Se₃ by over half.", "The gradients are those of the magnetic state, whose order, uneven filling of the orbitals or slight distortion can give a site a gradient or an asymmetry that the structure's symmetry forbids. Where it makes a site's atoms differ, the largest is given. An NQR line leaves out the hyperfine field of that order, which would split it.", "The remaining notes are on the crystal's structure and ground state.", "In our tests on oxides, the gap in r²SCAN with a U missed measured ones by 0.5 eV on average, and was about as often too wide as too narrow.", "r²SCAN+U can choose the wrong magnetic order, or give one to a crystal that really has none."], "caution": "Some of these results are doubtful; see the notes after them.", "structure": {"cell": {"a": 5.31, "b": 5.493, "c": 9.609, "beta": 121.31}, "sites": [["Mg", "2a", 0, 0.1896, 0], ["La", "2a", 0.4451, 0.289, 0.4916], ["Mn", "2a", 0.2043, 0.2499, 0.7429], ["Sn", "2a", 0.7152, 0.2496, 0.2429], ["O", "2a", 0.0621, 0.0136, 0.308], ["O", "2a", 0.3404, 0.458, 0.1854], ["O", "2a", 0.4063, 0.0249, 0.6757], ["O", "2a", 0.6342, 0.2848, 1.0127], ["O", "2a", 0.8585, 0.1894, 0.4822], ["O", "2a", 0.9869, 0.4414, 0.8184]], "relaxed_in": "r²SCAN+U (U = 1.7 eV on Mn)", "starting_structure": "a guess, made by putting other elements into a known structure and scaling its cell"}, "values": {"sites": {"Mg": {"Vzz_1e21_V_per_m2": 1.26, "asymmetry": 0.27, "isotope": "25Mg", "quadrupole_coupling_size_MHz": 6.07, "highest_NQR_line_MHz": 1.8}, "La": {"Vzz_1e21_V_per_m2": -14.5, "asymmetry": 0.97, "isotope": "139La", "quadrupole_coupling_size_MHz": 72.4, "highest_NQR_line_MHz": 14.0}, "Mn": {"Vzz_1e21_V_per_m2": 0.97, "asymmetry": 0.96, "Vzz_axis": "at 88° to its shortest bond (to O)", "isotope": "55Mn", "quadrupole_coupling_size_MHz": 7.73, "highest_NQR_line_MHz": 2.06}, "Sn": {"Vzz_1e21_V_per_m2": -9.0, "asymmetry": 0.26}, "O1": {"Vzz_1e21_V_per_m2": 7.41, "asymmetry": 0.36, "isotope": "17O", "quadrupole_coupling_size_MHz": 4.59, "highest_NQR_line_MHz": 1.34}, "O2": {"Vzz_1e21_V_per_m2": 6.43, "asymmetry": 0.32, "isotope": "17O", "quadrupole_coupling_size_MHz": 3.98, "highest_NQR_line_MHz": 1.17}, "O3": {"Vzz_1e21_V_per_m2": 7.47, "asymmetry": 0.26, "isotope": "17O", "quadrupole_coupling_size_MHz": 4.62, "highest_NQR_line_MHz": 1.37}, "O4": {"Vzz_1e21_V_per_m2": 7.06, "asymmetry": 0.4, "isotope": "17O", "quadrupole_coupling_size_MHz": 4.37, "highest_NQR_line_MHz": 1.27}, "O5": {"Vzz_1e21_V_per_m2": 7.51, "asymmetry": 0.18, "isotope": "17O", "quadrupole_coupling_size_MHz": 4.65, "highest_NQR_line_MHz": 1.39}, "O6": {"Vzz_1e21_V_per_m2": 6.4, "asymmetry": 0.35, "isotope": "17O", "quadrupole_coupling_size_MHz": 3.96, "highest_NQR_line_MHz": 1.16}}}, "ground_state": {"method": "r²SCAN+U", "program": "dft", "energy_above_hull_meV_per_atom": 127, "magnetic_order": "antiferromagnetic"}, "notes_on_the_results": {"notes": ["By Löwdin's projections, Mn's d orbitals hold 5.03 electrons, and dxy + dx²−y² − (dxz + dyz)/2 − dz² is +0.05, with z along the axis of Vzz. These counts move charge from anions to cations, so they compare only between sites with like neighbours, and to about 0.03 electron. A positive imbalance makes Vzz more positive, but uneven p orbitals, which aren't counted, often outweigh it.", "Where the asymmetry is near 1, Vzz's sign and axis say little.", "The remaining notes are on the crystal's structure and ground state.", "The electrons with a U may settle in several states, and this is the lowest that a search found in this cell."]}, "run_times": {"this_property": ["r²SCAN+U single point with electric field gradients (20 atoms, 168 k-points, spin-polarised): 70 s on 16 vCPUs (AMD EPYC).", "r²SCAN+U single point (20 atoms, 168 k-points, spin-polarised): 74 s on 16 vCPUs (AMD EPYC).", "Together these used 38 vCPU-minutes."]}}